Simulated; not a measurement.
{"formula": "Sr2Zn2O2TeSe", "space_group": "P3m1", "property": "lattice thermal conductivity", "of": {"temperature_K": 600}, "method": {"name": "the phonons' Boltzmann equation with three-phonon, four-phonon and isotope scattering, and wave-like tunnelling between branches, on forces from r²SCAN", "program": "The DFT code, phono3py 4.13 and FourPhonon 1.3, with our own scripts for the force constants", "known_error": "In our tests near 300 K, some in PBEsol, crystals that were too anharmonic for this method or had imaginary modes came out at 0.3 to 4 times the measured value."}, "notes": ["Te and Se are ordered here on sites with like surroundings, over which a real sample may mix them at random. The conductivity is the ordered model's. Scattering by disorder is left out, so the disordered alloy's may be several times lower, above all where it mixes unlike masses.", "An element's sites are numbered in the order in which the structure lists them.", "Wavevectors q are in the reciprocal axes of the conventional cell.", "The values leave out spin–orbit coupling.", "The remaining notes are on the crystal's structure and ground state.", "The gap of an oxide of Zn, Cd, In or tetravalent Sn in r²SCAN is often half the real one.", "With spin–orbit coupling a gap in r²SCAN is usually too narrow, so it needn't be nearer the real one than the gap without."], "caution": "Some of these results are doubtful; see the notes after them.", "structure": {"cell": {"a": 4.108, "c": 12.067}, "sites": [["Sr", "1a", 0, 0, 0], ["Sr", "1b", "1/3", "2/3", 0.4803], ["Zn", "1c", "2/3", "1/3", 0.2718], ["Zn", "1c", "2/3", "1/3", 0.7916], ["O", "1c", "2/3", "1/3", 0.4283], ["O", "1c", "2/3", "1/3", 0.9483], ["Te", "1a", 0, 0, 0.6977], ["Se", "1b", "1/3", "2/3", 0.198]], "relaxed_in": "r²SCAN", "starting_structure": "a calculated one from the Open Quantum Materials Database"}, "values": {"conductivity_W_per_m_K": null}, "ground_state": {"method": "r²SCAN", "program": "dft", "energy_above_hull_meV_per_atom": 13, "magnetic_order": "none"}, "notes_on_the_results": {"notes": ["The conductivity isn't settled, since in displacements as large as thermal motion's at 600 K the cubic forces are 31.4% of the harmonic ones, and we trust force constants of the lattice at rest only up to 30%. Its phonons' widths are on average 4.0% of their frequencies. The fitted force constants give no imaginary phonon.", "The solution itself came to 1.92 W/(m K), as a mean over directions. That and the figures below may be far off, and count as no values. In our tests, crystals that were too anharmonic mostly came out at 0.4 to 0.9 times their measured conductivities, but CuI at 4 times. The force constants were fitted to the forces in 170 randomly displaced supercells, with Born charges found by perturbation theory with r²SCAN.", "By direction, the solution came to 2.35 W/(m K) in the plane of a and b, and 1.06 along c.", "The heat capacity is 1.83 MJ/(m³ K). In displacements as large as classical thermal motion's, the cubic forces are 31% of the harmonic ones. The strongest bonds set that figure, which says little of a loosely held atom. Over all the modes, most of which carry little heat, the phonons' widths are on average 4.0% of their frequencies, and would be 2.5% without four-phonon scattering. Four-phonon collisions make 18% of the scattering of those that carry the heat.", "Half of the heat is carried by phonons below 54 cm⁻¹, and nine tenths below 135, in a spectrum that reaches 593 and whose widest gap runs from 379 to 512. Half is carried by free paths of over 8.3 nm, in modes that hold 2.5% of the heat capacity. Half is carried by phonons that are faster than 2.0 km/s, and half by those that live longer than 4.3 ps. These medians follow whichever modes still carry the heat, so more scattering can raise them. Those figures are of the mean over directions. In the worst one, half of the heat is carried by modes that hold 0.32% of the heat capacity, and the carriers' velocities have a median component that way of 1.8 km/s, and their lifetimes a median of 7.8 ps. In the best, those are 2.1%, 1.4 km/s and 4.0 ps.", "By frequency, in steps of 50 cm⁻¹ from zero, the shares of the heat are 47, 32, 15, 1, 0, 0 and 1%, with 4% above 350. By branch, counted from the lowest at each wavevector, the first 6 carry 17, 20, 19, 6, 6 and 4%, and the other 18 together 27%.", "These are the 8 modes with the largest shares of the heat on this mesh of 1,445 wavevectors, each with its number of equivalent wavevectors, its frequency, speed and lifetime, and their joint share: branch 3 at q = (1/17, 0, 0), ×6, 25 cm⁻¹, 4.4 km/s, 30 ps, 5.6%; branch 2 at q = (1/17, 0, 0), ×6, 13 cm⁻¹, 2.3 km/s, 75 ps, 3.8%; branch 1 at q = (1/17, 0, 1/5), ×6, 18 cm⁻¹, 2.3 km/s, 34 ps, 1.6%; branch 3 at q = (1/17, 0, 1/5), ×6, 33 cm⁻¹, 4.2 km/s, 11 ps, 1.6%; branch 3 at q = (0, 0, 1/5), ×2, 22 cm⁻¹, 3.9 km/s, 27 ps, 1.5%; branch 3 at q = (1/17, 1/17, 0), ×6, 42 cm⁻¹, 4.1 km/s, 12 ps, 1.5%; branch 3 at q = (0, 1/17, 1/5), ×6, 32 cm⁻¹, 4.0 km/s, 10 ps, 1.5%; branch 1 at q = (0, 1/17, 1/5), ×6, 18 cm⁻¹, 2.3 km/s, 30 ps, 1.4%. The modes nearest Γ also stand for the longer waves that the mesh misses, so their shares, and those of the lowest frequencies, depend on the mesh. The four-phonon rates are sampled at random, so the lifetime and share of a mode that is scattered mostly that way can be far off.", "It would be 26% higher without four-phonon scattering, 1% higher with one isotope of each element, and 4% lower by relaxation times, which treat every collision as resisting the flow. Tunnelling between modes gives 7% of it, or 0.14 W/(m K), which is left out of the shares of the heat above. Our own correction for the longest sound waves, which phono3py's mesh samples poorly, gives 8% of the conductivity. In grains of 100 nm, whose walls scatter every phonon, it is 1.59 W/(m K), or 83% as much. That includes 0.14 W/(m K) of tunnelling, which was calculated again with the walls' scattering added to the modes' widths. Of the heat in those grains, tunnelling aside, half is carried below 62 cm⁻¹ and nine tenths below 141, and the lowest three branches carry 49%. With tunnelling, the conductivity within such a grain is 1.97 W/(m K) along a, 1.97 along b and 0.83 along c. Tunnelling isn't calculated again for the mean values without four-phonon scattering and with one isotope of each element, but is held at 0.14 W/(m K).", "By the fitted force constants, the lowest optical mode at Γ is 48 cm⁻¹, moving the atoms mostly perpendicular to c, with 31% of its kinetic energy on Zn (17% on Zn1 and 13% on Zn2), 24% on Te, 23% on Sr (16% on Sr2) and 17% on Se; and the lowest mode of the waves that double the cell, at A, is 29 cm⁻¹, moving the atoms mostly perpendicular to c, with 43% of its kinetic energy on Te, 27% on Sr (26% on Sr1) and 24% on Zn (23% on Zn2). Under 40 cm⁻¹ the fit can be off by tens of cm⁻¹, and can hide a weak instability. A mode can be low because its atoms are heavy, so these shares needn't show which atom is held most loosely.", "A separate calculation of its harmonic spectrum, by frozen waves, found no imaginary mode at its own wavevectors."]}, "run_times": {"this_property": ["Drawing of randomly displaced supercells: 1 s on 4 vCPUs (AMD EPYC).", "r²SCAN single point, 90 runs: from 8 s (40 atoms, 8 k-points) to 23 s (40 atoms, 24 k-points) on 16 vCPUs, summing to 18 min.", "r²SCAN single point, 84 runs: from 14 s (24 atoms, 18 k-points) to 37 s (32 atoms, 12 k-points) on 4 vCPUs (AMD EPYC), summing to 35 min.", "r²SCAN DFPT permittivity and Born charges with their ground state (8 atoms, 144 k-points, further k-points of its own for the field's response): 23 s on 16 vCPUs (AMD EPYC).", "phono3py and FourPhonon, phonon Boltzmann transport with three-phonon scattering and randomly sampled four-phonon processes, after a fit of force constants to given forces (8 atoms, 1,445 three-phonon q-points): 5.7 min on 16 vCPUs (AMD EPYC).", "Together these used 8.6 vCPU-hours."]}}